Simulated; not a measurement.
{"formula": "LiIn", "space_group": "Fd-3m", "property": "sound speeds, the Debye temperature, and rough estimates of the thermal conductivity", "method": {"name": "Christoffel's equation for sound, starting from the crystal as relaxed in r²SCAN+D3", "program": "dft", "run_in": "r²SCAN+D3", "by_quantity": ["Debye temperature, longitudinal speed of sound, transverse speed of sound: r²SCAN+D3, from the elastic constants"], "in_general": "The elastic constants, from strained cells in the ground state's own method, give the speeds and the Debye temperature. Cahill's model gives the conductivity of a glass, and Slack's formula a rough one for the crystal, with no scattering calculated and the anharmonicity guessed from Poisson's ratio. In our test on 51 measured crystals, with r²SCAN's elastic constants, Slack's was typically off by a factor of 2.6, either way. The ground state's own program gives the stresses. Our own scripts fit the elastic constants to them, and apply the published formulas."}, "structure": {"origin_choice": 2, "cell": {"a": 6.763}, "sites": [["Li", "8a", 0.125, 0.125, 0.125], ["In", "8b", 0.375, 0.375, 0.375]], "relaxed_in": "r²SCAN+D3", "starting_structure": "a measured one from the Crystallography Open Database"}, "values": {"longitudinal_sound_speed_of_a_polycrystal_in_km/s": 3.71, "shear_sound_speed_of_a_polycrystal_in_km/s": 2.05, "Debye_mean_of_the_sound_speeds_in_km/s": 2.18, "highest_sound_speed_in_any_direction_in_km/s": 4.32, "lowest_sound_speed_in_any_direction_in_km/s": 1.26, "acoustic_impedance_of_a_polycrystal_in_MRayl": 19.4, "Debye_temperature_from_the_elastic_constants_in_K": 241, "least_lattice_thermal_conductivity_at_300_K_by_Cahill's_model_in_W/(m_K)": 0.58, "lattice_thermal_conductivity_at_300_K_by_Slack's_formula_in_W/(m_K)": null}, "notes_on_the_results": {"notes": ["Sound, from the elastic constants by the DFT code's r²SCAN+D3: in a polycrystal 3.71 km/s lengthwise and 2.05 in shear, from a bulk modulus of 42.7 GPa, a shear modulus of 22.0 GPa and a density of 5.23 g/cm³. Its acoustic impedance is 19.4 MRayl.", "The three waves' speeds in km/s are 3.21, 2.81 and 2.81 along a. Over all directions they range from 1.26 to 4.32.", "Debye temperature: 241 K, from a mean speed of 2.18 km/s, which is over the single crystal's directions and weights the slowest waves most.", "Cahill's model gives 0.58 W/(m K) at 300 K for the conductivity that its lattice would have as a glass, which is roughly the least that it could have.", "In r²SCAN+D3 it is a metal, whose electrons carry and scatter heat, so Slack's estimate is left out."]}, "run_times": {"this_calculation": ["r²SCAN+D3 relaxation in a fixed cell for the elastic constants, 2 runs (4 atoms, 16×16×16 k-mesh, 3 steps): 26 to 32 s each on 16 vCPUs (Intel Xeon)."]}}